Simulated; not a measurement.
{"fragment": "Ir(CO)", "formula": "IrCO", "face": "Ir(211)", "about": "Part of a network of reactions for the thermal atomic layer deposition of Ir on itself. The slab was cut from the crystal at rev-vdW-DF2's lattice (a = 3.859 Å), and is 8.5 Å thick, with its lowest 50% of atoms held. It has (111) terraces three atoms wide, between (100) steps. In rev-vdW-DF2's tests of this slab with Cl, CO and an adatom, a finer k-mesh than the energies' moved an energy of adsorption by up to 0.008 eV (0.4%), a wider cell (where the site was the same) by 0.009 eV (0.5%), and more held layers by 0.02 eV (1.2%), where the percentages are of those energies' mean size.", "method": "Plane-wave PAW DFT. rev-vdW-DF2 made the structures and vibrations, from starts that learned potentials proposed, and r²SCAN+rVV10, optB88-vdW and RPBE are single points on those structures. optB88-vdW is close kin to rev-vdW-DF2, so their agreement shows little, and RPBE has no dispersion, so it binds large fragments too weakly. A star marks what is adsorbed. Each fragment is alone in its cell on a clean face, where a film that grows is crowded and rough. Energies are electronic, with no zero-point energy unless they say so. The slab is Ir72, with its lowest 36 atoms held, in a cell of 1.09 nm² by 25 Å, with a dipole correction. Its k-mesh is 2×2 shifted for structures and 3×3 shifted for energies, which are extrapolated from a Gaussian smearing of 0.2 eV. Each energy had a search for lower electronic states. rev-vdW-DF2's also tested for a magnet, and the other methods have spin only where it found one. Free molecules and solids were relaxed in rev-vdW-DF2 too, in cells and meshes of their own, and each method has one cutoff for them and the slab. Atoms count as bonded within 1.22 times the sum of their covalent radii plus 0.1 Å, and hollows of different stacking aren't told apart. Wavenumbers are with the slab held still, so by the reduced mass the stretch of a bond to one of its atoms is too low, by up to about half where that atom is much the lighter.", "search": "The learned potential PET-MAD relaxed 112 starts, which were made by docking it at random sites. It then tried 64 changes to the lowest. Another learned potential relaxed 144 more starts. DFT relaxed 4 of the proposed structures.", "known_errors": ["Against 9 binding energies of H, O and small molecules on Ru, Rh and Ir, derived from measurements, the mean absolute error was 0.33 eV (29% of the mean size) in rev-vdW-DF2, 0.49 (43%) in r²SCAN+rVV10, 0.33 (29%) in optB88-vdW and 0.29 (25%) in RPBE. In rev-vdW-DF2, all of them were too strong. RPBE's error is mostly that of NH₃ and two alkanes, which it binds too weakly or not at all. In rev-vdW-DF2, 7 differences between them of over 0.2 eV (0.61 on average) were 25% off, and 100% had the right sign. So rev-vdW-DF2 missed our pass mark (0.2 eV and 25%, with differences under 50% off and 85% right in sign). Trends between faces are barely tested. No measured case had a halogen, a precursor or a large ligand, or was on Mo or a compound.", "In all 26 whole reactions that were checked against tabulated enthalpies (of metal halides, carbonyls and RuO₄), all four methods put the way from the gaseous precursor to the film too far uphill, by a mean 1.6 to 1.9 eV a molecule (47% to 57% of the mean size). Their spread doesn't show this error, and how it's shared among the steps is unknown.", "A random 75 early fragments were searched again, about three times as hard and from another seed. In rev-vdW-DF2 that found a state over 0.1 eV lower (3% of a mean formation energy) in 6 of them, by at most 0.8 eV. The larger ones among them had had about 50 to 65 starts on PET-MAD, where later ones have 112."], "first_starts_that_became_something_else_on_PET-MAD": {"Ir* + CO*": 3}, "formation_energy_eV": {"reaction": "Ir(solid) + CH4(g) + H2O(g) → Ir(CO)* + 3 H2(g)", "rev-vdW-DF2": 0.85, "r²SCAN+rVV10": 0.94, "optB88-vdW": 0.75, "RPBE": 1.05, "range": "0.30 eV, 33% of their mean size (0.19 eV without RPBE)", "signs": "agree"}, "in_rev-vdW-DF2": {"bonded": "Ir to 5 Ir", "bonds_to_the_slab_Å": {"Ir1–Ir(s)": [2.6, 2.6, 2.64, 2.65, 2.76]}, "own_bonds_Å": {"Ir1–C2": 1.86, "C2–O3": 1.16}, "bader_charge_e": -0.03, "bader_charges_e": {"Ir1": 0.14, "C2": 0.92, "O3": -1.08}, "work_function_eV": {"clean": 5.53, "with_it": 5.76}, "d_band_centre_of_the_bonded_atoms_when_clean_eV": -2.1, "largest_move_of_a_slab_atom_Å": 0.08, "wavenumbers_cm-1": "27 49 107 112 134 396 437 504 1973", "poses_and_their_eV_above_it_on_the_structures_mesh": [["Ir to 5 Ir", 0.0], ["Ir to 5 Ir; C to 1 Ir", 0.32], ["Ir to 5 Ir; C to 1 Ir", 0.41]], "structure_Å": "Ir1 0.00 0.00 0.81; C2 -0.58 0.52 2.49; O3 -0.93 0.85 3.55; Ir(s) -0.96 1.02 -1.39; Ir(s) 1.21 -0.77 -1.37; Ir(s) 1.51 1.81 -0.64; Ir(s) -0.26 -2.52 0.04; Ir(s) -2.39 -0.80 0.03"}, "run_times": ["a search for a fragment's poses with the learned potential PET-MAD (75 atoms): 467 s on 16 vCPUs (AMD EPYC).", "relaxations with a learned potential, and not DFT (75 atoms): 31 s on one shared H100.", "rev-vdW-DF2 relaxation of a slab, 5 runs (72 to 75 atoms): 37 to 310 s each on 16 vCPUs (AMD EPYC, Intel Xeon).", "rev-vdW-DF2 single point on a slab, with a search for lower electronic states, 3 runs (72 to 75 atoms): 23 to 816 s each on 16 vCPUs (AMD EPYC, Intel Xeon).", "r²SCAN+rVV10 single point on a slab, with a search for lower electronic states, 2 runs (72 to 75 atoms): 120 to 925 s each on 16 vCPUs (AMD EPYC, Intel Xeon).", "optB88-vdW single point on a slab, with a search for lower electronic states, 2 runs (72 to 75 atoms): 48 to 75 s each on 16 vCPUs (AMD EPYC).", "RPBE single point on a slab, with a search for lower electronic states, 2 runs (72 to 75 atoms): 37 to 91 s each on 16 vCPUs (AMD EPYC).", "rev-vdW-DF2 force constants of an adsorbate by finite differences in the DFT code (75 atoms): 361 s on 16 vCPUs (AMD EPYC)."]}